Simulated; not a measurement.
{"formula": "RbNaIn4", "space_group": "P6/mmm", "property": "optical response and colour of a metal", "method": {"name": "r²SCAN", "program": "dft", "known_error": "In our tests on 21 metals, its reflectance near 633 nm missed the measured one by 4 percentage points in the median, but by 19 to 28 in copper, TiN and AuAl₂, and in an earlier test by 38 in VN."}, "notes": ["The spectrum is that of independent particles, without local fields or spin–orbit coupling. The free electrons' damping isn't calculated, but taken as 0.1 eV. The transitions between bands are smeared by 0.1 eV, and their lifetimes, which would smooth peaks and dips, are left out.", "A reflectance is a flat surface's at normal incidence, and the colour is that of its mirror reflection in daylight. They and ε are means over polarisations. The film is free-standing and has that mean ε, and the sunlight is AM1.5G. The sphere is far smaller than the wavelength, and a value for a range is a mean over photon energy.", "The lowest plasmon is taken as the first energy at which ε₁ rises through zero with an ε₂ under 2, or under 5 if that zero is sharp. The strongest peak of energy loss can lie far higher. Over 8 eV ε₁ often grazes zero, so the plasmon can be many eV wide, and another zero could have counted. Its energy hasn't been tested against measurement."], "structure": {"cell": {"a": 5.045, "c": 8.76}, "sites": [["Rb", "1a", 0, 0, 0], ["Na", "1b", 0, 0, 0.5], ["In", "4h", "1/3", "2/3", 0.3102]], "relaxed_in": "r²SCAN", "starting_structure": "a guess, made by putting other elements into another crystal's structure, and relaxing or resizing it with learned potentials"}, "values": {"unscreened_plasma_energy_of_free_electrons_eV": 3.22, "least_unscreened_plasma_energy_over_polarisations_eV": 2.46, "polarisation_of_plasmon_and_onset": "across c", "lowest_plasmon_eV": 9.83, "interband_onset_eV": null, "reflectance_percent": {"450 nm": 63, "550 nm": 64, "633 nm": 61, "650 nm": 59}, "permittivity_at_633_nm": {"ε1": 6.9, "ε2": 35}, "interband_ε2": {"0.5 eV": 7.2, "0.75 eV": 13, "1 eV": 15, "1.25 eV": 16, "1.5 eV": 14, "2 eV": 34, "3 eV": 9.4, "5 eV": 3.1}, "colour_CIELAB": {"L*": 84, "a*": -2, "b*": 0, "C*": 2}, "sunlight_absorbed_by_an_opaque_piece_percent": 47, "daylight_through_a_10_nm_film_percent": 15, "width_of_hyperbolic_range_eV": 0.0, "absorption_of_a_small_sphere_in_water_um2_per_um3": {"400 to 700 nm": 13, "700 to 1350 nm": 3.7}, "mean_interband_ε2_from_800_to_2500_nm": 14}, "ground_state": {"method": "r²SCAN", "program": "dft", "energy_above_hull_meV_per_atom": 19, "magnetic_order": "none"}, "notes_on_the_results": {"notes": ["The free electrons' plasma energy is 3.22 eV (3.5 across c and 2.5 along c). The plasmon is given for light polarised across c, where the crystal conducts best. That polarisation's ε₁ first rises through zero at 0.63 eV, but with an ε₂ of 20 that is too damped to count as a plasmon. The lowest zero that is sharp, or has little loss, is the plasmon at 9.83 eV. By axis, the lowest plasmons are: none under 8 eV (a zero at 0.63 eV is too damped) across c and 0.66 eV along c.", "Up to 8 eV, the mean ε₂ of the transitions between bands has a local peak of 34 at 2.0 eV. For light polarised across c, the ε₂ of the transitions between bands is already over 1 at 0.3 eV, the lowest energy that is looked at, so no onset is given. A clear window, in which it stays under 1 just above the plasmon, is looked for only where the plasmon lies under 5 eV.", "At 633 nm, by axis, ε is −2.0 + 44i across c and 25 + 18i along c. Depending on the polarisation, it reflects 66% across c and 50% along c, a contrast of 16 points.", "Between 0.5 and 5 eV, a small sphere of it in water absorbs with its most prominent peak at 0.60 eV, where its cross-section for each volume is 9.3 μm² per μm³ and ε is −3.1 + 3.0i for the polarisation that absorbs most. By 5 eV that cross-section has risen further, to 202. The sphere's plasmon needs ε₁ near −3.5 and a small ε₂.", "From 3.19 eV to 3.95 eV, ε₁ is negative for one polarisation and positive for another, and that is the widest of several such stretches. But to count as hyperbolic it has to be larger in size than ε₂ in both, and no such range is 0.05 eV wide. Within that stretch it comes nearest at 3.60 eV, where ε is −6.4 + 5.5i across c and 2.3 + 8.2i along c."]}, "run_times": {"this_property": ["r²SCAN single point with independent-particle optics (6 atoms, 405 k-points, 89 bands, k·p interpolation between the k-points): 96 s on 4 vCPUs (Intel Xeon)."]}}